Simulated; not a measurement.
{"formula": "Rb2CdGeCl6", "space_group": "Fm-3m", "property": "relaxed structure and formation energy", "method": {"name": "r²SCAN+rVV10", "program": "dft"}, "notes": ["A learned potential took the relaxation's first steps, and DFT finished it. No distortion of lower symmetry was looked for, except any that an order of spins or orbitals brings, so the crystal may be unstable against one.", "The hull is built from a list of measured and predicted phases of these elements, in the same method. Most of those were relaxed by a learned potential and then loosely by DFT, which in a few left the potential's cell as it was.", "The formation energy is relative to bcc Rb, hcp Cd, diamond Ge and Cl₂ molecules.", "Our list of phases has no other structure of this formula, so none was compared.", "The gap of a halide in r²SCAN+rVV10 is typically 25 to 35% too narrow, by our tests."], "structure": {"cell": {"a": 10.385}, "sites": [["Rb", "8c", 0.25, 0.25, 0.25], ["Cd", "4a", 0, 0, 0], ["Ge", "4b", 0.5, 0.5, 0.5], ["Cl", "24e", 0.2497, 0, 0]], "relaxed_in": "r²SCAN+rVV10", "before_relaxation": {"source": "a calculated one from the Open Quantum Materials Database", "space_group": "Fm-3m", "cell": {"a": 10.521}, "sites": [["Rb", "8c", 0.25, 0.25, 0.25], ["Cd", "4a", 0, 0, 0], ["Ge", "4b", 0.5, 0.5, 0.5], ["Cl", "24e", 0.2506, 0, 0]]}}, "values": {"formation_energy_eV_per_atom": -1.655, "energy_above_hull_meV_per_atom": 42, "cohesive_energy_eV_per_atom": 3.15, "band_gap_eV": 2.07, "gap_is_direct": false, "least_direct_gap_eV": 2.94, "density_g_per_cm3": 3.37, "volume_Å3_per_atom": 28.0, "magnetic_order": "none", "dimensions_of_bonding": 3, "is_polar": false, "nearest_neighbours_Å": {"Cd–Cl": 2.59, "Ge–Cl": 2.6, "Rb–Cl": 3.67}, "neighbours": {"Rb": "12 Cl at 3.67 Å [RbCl₁₂ cuboctahedron]", "Cd": "6 Cl at 2.59 Å [CdCl₆ octahedron]", "Ge": "6 Cl at 2.60 Å [GeCl₆ octahedron]", "Cl": "1 Cd at 2.59 Å, 1 Ge at 2.60 Å (Cd–Cl–Ge 180°) and 4 Rb at 3.67 Å"}, "lowest_mixture_of_other_formulas": [{"formula": "RbCdCl3", "space_group": "Pnma", "share_of_atoms": 0.5, "formation_energy_eV_per_atom": -1.829, "structure_is_from": "the Materials Project"}, {"formula": "RbGeCl3", "space_group": "P2_1/m", "share_of_atoms": 0.5, "formation_energy_eV_per_atom": -1.565, "structure_is_from": "the Materials Project"}], "energy_above_that_mixture_meV_per_atom": 42}, "notes_on_the_results": {"notes": ["Through its 6 Cl, Cd shares corners with 6 Ge. Through its 6 Cl, Ge shares corners with 6 Cd. That count leaves out Rb.", "No moments survive from a start with parallel spins.", "The band gap is indirect, from X to L. The least direct gap lies at a point near k = (0.66, 0.45, 0.39). Here k is in the reciprocal axes of the conventional cell."], "on_the_method": {"known_error": "On compounds with a large volume per atom in our tests, it missed measured formation enthalpies by 0.06 eV per atom and volumes by 1.7% on average. Its competing phases and elements may have used any of our builds. Put on one zero, their energies agreed within 0.13 meV per atom in nine of ten, but about one magnetic run in fifty ended in another state."}}, "run_times": {"relaxation_and_ground_state": ["The learned potential PET-MAD, first guess at the structure, which DFT may not use (10 atoms): 15 s on 4 vCPUs (AMD EPYC).", "r²SCAN+rVV10 single point (10 atoms, 3×3×3 k-mesh, spin-polarised): 10 s on 4 vCPUs (Intel Xeon).", "r²SCAN+rVV10 relaxation, 2 runs (10 atoms): 16 s (3×3×3 k-mesh, 5 steps) and 16 s (5×5×5 k-mesh, 2 steps) on 4 vCPUs (Intel Xeon).", "r²SCAN+rVV10 single point with band energies, 4 runs (10 atoms, 3×3×3 k-mesh): from 4 s (bands at 7 k-points) to 10 s (bands at 15 k-points) on 4 vCPUs (Intel Xeon), summing to 33 s.", "Together these used 6.0 vCPU-minutes."]}}